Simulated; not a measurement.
{"formula": "Pt5AuZn4", "space_group": "P4/mmm", "property": "plasma frequency and Fermi velocity", "method": {"name": "r²SCAN", "program": "The DFT code and BoltzTraP2 26.3.1", "known_error": "In our tests on 28 metals, its plasma frequencies missed the measured ones by 13% in the median and were mostly too high, most of all in the magnets Fe and FeSn, at 1.7 and 2.6 times the measured."}, "notes": ["BoltzTraP2 interpolated the bands from 162 irreducible k-points. The sums over the Fermi surface are at 300 K, without spin–orbit coupling. The plasma frequency is Drude's, unscreened. All electrons are taken to have one mean free path λ, which isn't calculated. Correlations that make electrons heavier are left out."], "structure": {"cell": {"a": 2.868, "c": 17.735}, "sites": [["Pt", "1a", 0, 0, 0], ["Pt", "2g", 0, 0, 0.1938], ["Pt", "2g", 0, 0, 0.3849], ["Au", "1d", 0.5, 0.5, 0.5], ["Zn", "2h", 0.5, 0.5, 0.0972], ["Zn", "2h", 0.5, 0.5, 0.2916]], "relaxed_in": "r²SCAN", "starting_structure": "a calculated one from the Alexandria database"}, "values": {"plasma_frequency_eV": 7.11, "rms_fermi_velocity_1e5_m_per_s": 10.4, "resistivity_times_mean_free_path_1e-16_ohm_m2": 10.7, "lowest_plasma_frequency_eV": 6.99, "highest_plasma_frequency_eV": 7.33, "resistivity_times_mean_free_path_along_best_axis_1e-16_ohm_m2": 10.4, "resistivity_times_mean_free_path_along_worst_axis_1e-16_ohm_m2": 11.1}, "ground_state": {"method": "r²SCAN", "program": "dft", "energy_above_hull_meV_per_atom": 12, "magnetic_order": "none"}, "notes_on_the_results": {"notes": ["The plasma frequency is 6.99 eV in the ab plane and 7.33 along c, with a root mean square of 7.11. On their own k-mesh, these sums have 0.26 states per eV and atom at the Fermi level.", "The resistivity times λ is 10.4 × 10⁻¹⁶ Ω m² in the ab plane and 11.1 along c, with a harmonic mean of 10.7."]}, "run_times": {"this_property": ["r²SCAN single point with band energies (10 atoms, 392 k-points, bands at 70 k-points): 37 s on 4 vCPUs (Intel Xeon).", "r²SCAN single point with band energies, 2 runs (10 atoms, 392 k-points): 10 s (bands at 162 k-points) and 23 s (bands at 320 k-points) on 16 vCPUs (Intel Xeon).", "BoltzTraP2, band interpolation and Boltzmann transport, 2 runs (10 atoms, 13 bands): 20 s (162 irreducible k-points) and 22 s (70 irreducible k-points) on 4 vCPUs (Intel Xeon).", "Together these used 14 vCPU-minutes."]}}